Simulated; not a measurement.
{"series": "on α-cristobalite SiO₂(101) with 4.9 single silanols per nm²: first SiHCl₃ binds at O–H and loses Cl as HCl; and in this step HY replaces the grafted group's Cl with Y, releasing HCl", "what_changes": "the molecule HY", "about": "These values are gathered from the members' own records, and the series may have further members that aren't given here. A pair of members is compared in the methods that have both. The methods disagree on it if two put it in opposite orders, each by more than any stated margin, and it's otherwise too close to tell if one is within that margin. Signs are counted likewise. A percentage is null where the mean size is within the margin. Agreement between methods doesn't show that they're right.", "quantities": [{"quantity": "the barrier from the lowest earlier minimum on the surface to the saddle, in eV", "methods_and_checks": ["Plane-wave PAW DFT on slabs in the DFT code, with no zero-point terms. A learned potential proposed the structures, r²SCAN+rVV10 converged them, and any other method is a single point on those. This sort of step missed our check against measurements. Against 4 measured apparent activation energies, of silanes with silica's OH and of water with Al–CH₃, with zero-point terms added, r²SCAN+rVV10 was off by 0.27 eV on average (31% of their mean size), and too low in 2. On the same structures the error was 0.26 eV (30%) in HSE06-D3(BJ), 0.28 eV (33%) in rev-vdW-DF2, 0.48 eV (56%) in RPBE. Of 5 differences over 0.3 eV between those cases, r²SCAN+rVV10 had the right sign in 3, and was off by 0.45 eV (55%) on average. One reference was measured in supercritical CO₂, and one is our slope through two measured rates. No barrier of a metal precursor, or on a nitride, was checked. As a rough test of energies, one molecule's ligand exchanges in r²SCAN+rVV10 released this share of a whole cycle's measured heat, which includes the film's condensation: 72% for Al₂O₃. RPBE has no dispersion term, so can put a state that dispersion binds, as it does a large adsorbed molecule, far too high. The methods' agreement is therefore also counted without it. A value “on a cluster” is a hybrid's on the slab, corrected to the named method on a cluster that is cut from it, and so isn't independent of that hybrid's."], "members": [{"member": "H₂O", "r²SCAN+rVV10": 0.48, "CCSD(T) on a cluster": 0.5, "HSE06-D3(BJ)": 0.54, "rev-vdW-DF2": 0.52, "RPBE": 0.56, "ωB97M-V": 0.44}, {"member": "NH₃", "r²SCAN+rVV10": 0.49, "CCSD(T) on a cluster": 0.64, "HSE06-D3(BJ)": 0.53, "rev-vdW-DF2": 0.43, "RPBE": 0.67, "ωB97M-V": 0.67}], "agreement": {"margin": 0.03, "all methods but CCSD(T) on a cluster and RPBE": {"on_each_member's_sign": {"agree": 2, "disagree": 0}, "on_each_pair's_order": {"agree": 0, "disagree": 1}}, "all methods": {"on_each_member's_sign": {"agree": 2, "disagree": 0}, "on_each_pair's_order": {"agree": 0, "disagree": 1}}, "HSE06-D3(BJ) against r²SCAN+rVV10": {"on_each_member's_sign": {"agree": 2, "disagree": 0}, "on_each_pair's_order": {"agree": 0, "disagree": 0, "too_close_to_tell": 1}, "mean_difference": 0.05, "mean_absolute_difference_as_percent_of_the_mean_size": 10.3, "mean_absolute_difference_in_changes_between_members_as_percent_of_their_mean_size": null}, "rev-vdW-DF2 against r²SCAN+rVV10": {"on_each_member's_sign": {"agree": 2, "disagree": 0}, "on_each_pair's_order": {"agree": 0, "disagree": 0, "too_close_to_tell": 1}, "mean_difference": -0.01, "mean_absolute_difference_as_percent_of_the_mean_size": 10.3, "mean_absolute_difference_in_changes_between_members_as_percent_of_their_mean_size": null}, "ωB97M-V against r²SCAN+rVV10": {"on_each_member's_sign": {"agree": 2, "disagree": 0}, "on_each_pair's_order": {"agree": 0, "disagree": 0, "too_close_to_tell": 1}, "mean_difference": 0.07, "mean_absolute_difference_as_percent_of_the_mean_size": 22.7, "mean_absolute_difference_in_changes_between_members_as_percent_of_their_mean_size": null}, "CCSD(T) on a cluster against r²SCAN+rVV10": {"on_each_member's_sign": {"agree": 2, "disagree": 0}, "on_each_pair's_order": {"agree": 0, "disagree": 0, "too_close_to_tell": 1}, "mean_difference": 0.085, "mean_absolute_difference_as_percent_of_the_mean_size": 17.5, "mean_absolute_difference_in_changes_between_members_as_percent_of_their_mean_size": null}, "RPBE against r²SCAN+rVV10": {"on_each_member's_sign": {"agree": 2, "disagree": 0}, "on_each_pair's_order": {"agree": 0, "disagree": 0, "too_close_to_tell": 1}, "mean_difference": 0.13, "mean_absolute_difference_as_percent_of_the_mean_size": 26.8, "mean_absolute_difference_in_changes_between_members_as_percent_of_their_mean_size": null}}}, {"quantity": "the largest rise on the whole way from the reactants to the products, any desorption included, in eV", "methods_and_checks": ["Plane-wave PAW DFT on slabs in the DFT code, with no zero-point terms. A learned potential proposed the structures, r²SCAN+rVV10 converged them, and any other method is a single point on those. This sort of step missed our check against measurements. Against 4 measured apparent activation energies, of silanes with silica's OH and of water with Al–CH₃, with zero-point terms added, r²SCAN+rVV10 was off by 0.27 eV on average (31% of their mean size), and too low in 2. On the same structures the error was 0.26 eV (30%) in HSE06-D3(BJ), 0.28 eV (33%) in rev-vdW-DF2, 0.48 eV (56%) in RPBE. Of 5 differences over 0.3 eV between those cases, r²SCAN+rVV10 had the right sign in 3, and was off by 0.45 eV (55%) on average. One reference was measured in supercritical CO₂, and one is our slope through two measured rates. No barrier of a metal precursor, or on a nitride, was checked. As a rough test of energies, one molecule's ligand exchanges in r²SCAN+rVV10 released this share of a whole cycle's measured heat, which includes the film's condensation: 72% for Al₂O₃. RPBE has no dispersion term, so can put a state that dispersion binds, as it does a large adsorbed molecule, far too high. The methods' agreement is therefore also counted without it. A value “on a cluster” is a hybrid's on the slab, corrected to the named method on a cluster that is cut from it, and so isn't independent of that hybrid's."], "members": [{"member": "H₂O", "r²SCAN+rVV10": 0.48, "CCSD(T) on a cluster": 0.5, "HSE06-D3(BJ)": 0.54, "rev-vdW-DF2": 0.52, "RPBE": 0.56, "ωB97M-V": 0.44}, {"member": "NH₃", "r²SCAN+rVV10": 0.93, "CCSD(T) on a cluster": 0.79, "HSE06-D3(BJ)": 0.91, "rev-vdW-DF2": 0.81, "RPBE": 0.67, "ωB97M-V": 0.86}], "agreement": {"margin": 0.03, "all methods but CCSD(T) on a cluster and RPBE": {"on_each_member's_sign": {"agree": 2, "disagree": 0}, "on_each_pair's_order": {"agree": 1, "disagree": 0}}, "all methods": {"on_each_member's_sign": {"agree": 2, "disagree": 0}, "on_each_pair's_order": {"agree": 1, "disagree": 0}}, "HSE06-D3(BJ) against r²SCAN+rVV10": {"on_each_member's_sign": {"agree": 2, "disagree": 0}, "on_each_pair's_order": {"agree": 1, "disagree": 0}, "mean_difference": 0.02, "mean_absolute_difference_as_percent_of_the_mean_size": 5.7, "mean_absolute_difference_in_changes_between_members_as_percent_of_their_mean_size": 17.8}, "rev-vdW-DF2 against r²SCAN+rVV10": {"on_each_member's_sign": {"agree": 2, "disagree": 0}, "on_each_pair's_order": {"agree": 1, "disagree": 0}, "mean_difference": -0.04, "mean_absolute_difference_as_percent_of_the_mean_size": 11.3, "mean_absolute_difference_in_changes_between_members_as_percent_of_their_mean_size": 35.6}, "ωB97M-V against r²SCAN+rVV10": {"on_each_member's_sign": {"agree": 2, "disagree": 0}, "on_each_pair's_order": {"agree": 1, "disagree": 0}, "mean_difference": -0.055, "mean_absolute_difference_as_percent_of_the_mean_size": 7.8, "mean_absolute_difference_in_changes_between_members_as_percent_of_their_mean_size": 6.7}, "CCSD(T) on a cluster against r²SCAN+rVV10": {"on_each_member's_sign": {"agree": 2, "disagree": 0}, "on_each_pair's_order": {"agree": 1, "disagree": 0}, "mean_difference": -0.06, "mean_absolute_difference_as_percent_of_the_mean_size": 11.3, "mean_absolute_difference_in_changes_between_members_as_percent_of_their_mean_size": 35.6}, "RPBE against r²SCAN+rVV10": {"on_each_member's_sign": {"agree": 2, "disagree": 0}, "on_each_pair's_order": {"agree": 1, "disagree": 0}, "mean_difference": -0.09, "mean_absolute_difference_as_percent_of_the_mean_size": 24.1, "mean_absolute_difference_in_changes_between_members_as_percent_of_their_mean_size": 75.6}}}, {"quantity": "the saddle's energy from the gas, in eV", "methods_and_checks": ["Plane-wave PAW DFT on slabs in the DFT code, with no zero-point terms. A learned potential proposed the structures, r²SCAN+rVV10 converged them, and any other method is a single point on those. This sort of step missed our check against measurements. Against 4 measured apparent activation energies, of silanes with silica's OH and of water with Al–CH₃, with zero-point terms added, r²SCAN+rVV10 was off by 0.27 eV on average (31% of their mean size), and too low in 2. On the same structures the error was 0.26 eV (30%) in HSE06-D3(BJ), 0.28 eV (33%) in rev-vdW-DF2, 0.48 eV (56%) in RPBE. Of 5 differences over 0.3 eV between those cases, r²SCAN+rVV10 had the right sign in 3, and was off by 0.45 eV (55%) on average. One reference was measured in supercritical CO₂, and one is our slope through two measured rates. No barrier of a metal precursor, or on a nitride, was checked. As a rough test of energies, one molecule's ligand exchanges in r²SCAN+rVV10 released this share of a whole cycle's measured heat, which includes the film's condensation: 72% for Al₂O₃. RPBE has no dispersion term, so can put a state that dispersion binds, as it does a large adsorbed molecule, far too high. The methods' agreement is therefore also counted without it. A value “on a cluster” is a hybrid's on the slab, corrected to the named method on a cluster that is cut from it, and so isn't independent of that hybrid's."], "members": [{"member": "H₂O", "r²SCAN+rVV10": -0.19, "CCSD(T) on a cluster": -0.09, "HSE06-D3(BJ)": -0.12, "rev-vdW-DF2": -0.12, "RPBE": 0.2, "ωB97M-V": -0.15}, {"member": "NH₃", "r²SCAN+rVV10": -0.26, "CCSD(T) on a cluster": 0.02, "HSE06-D3(BJ)": -0.2, "rev-vdW-DF2": -0.21, "RPBE": 0.36, "ωB97M-V": 0.0}], "agreement": {"margin": 0.03, "all methods but CCSD(T) on a cluster and RPBE": {"on_each_member's_sign": {"agree": 1, "disagree": 0, "too_close_to_tell": 1}, "on_each_pair's_order": {"agree": 0, "disagree": 1}}, "all methods": {"on_each_member's_sign": {"agree": 0, "disagree": 2}, "on_each_pair's_order": {"agree": 0, "disagree": 1}}, "HSE06-D3(BJ) against r²SCAN+rVV10": {"on_each_member's_sign": {"agree": 2, "disagree": 0}, "on_each_pair's_order": {"agree": 1, "disagree": 0}, "mean_difference": 0.065, "mean_absolute_difference_as_percent_of_the_mean_size": 28.9, "mean_absolute_difference_in_changes_between_members_as_percent_of_their_mean_size": 14.3}, "rev-vdW-DF2 against r²SCAN+rVV10": {"on_each_member's_sign": {"agree": 2, "disagree": 0}, "on_each_pair's_order": {"agree": 1, "disagree": 0}, "mean_difference": 0.06, "mean_absolute_difference_as_percent_of_the_mean_size": 26.7, "mean_absolute_difference_in_changes_between_members_as_percent_of_their_mean_size": 28.6}, "ωB97M-V against r²SCAN+rVV10": {"on_each_member's_sign": {"agree": 1, "disagree": 0, "too_close_to_tell": 1}, "on_each_pair's_order": {"agree": 0, "disagree": 1}, "mean_difference": 0.15, "mean_absolute_difference_as_percent_of_the_mean_size": 66.7, "mean_absolute_difference_in_changes_between_members_as_percent_of_their_mean_size": 314.3}, "CCSD(T) on a cluster against r²SCAN+rVV10": {"on_each_member's_sign": {"agree": 1, "disagree": 0, "too_close_to_tell": 1}, "on_each_pair's_order": {"agree": 0, "disagree": 1}, "mean_difference": 0.19, "mean_absolute_difference_as_percent_of_the_mean_size": 84.4, "mean_absolute_difference_in_changes_between_members_as_percent_of_their_mean_size": 257.1}, "RPBE against r²SCAN+rVV10": {"on_each_member's_sign": {"agree": 0, "disagree": 2}, "on_each_pair's_order": {"agree": 0, "disagree": 1}, "mean_difference": 0.505, "mean_absolute_difference_as_percent_of_the_mean_size": 224.4, "mean_absolute_difference_in_changes_between_members_as_percent_of_their_mean_size": 328.6}}}, {"quantity": "the adsorption energy, in eV", "methods_and_checks": ["Plane-wave PAW DFT on slabs in the DFT code, with no zero-point terms. A learned potential proposed the structures, r²SCAN+rVV10 converged them, and any other method is a single point on those. This sort of step missed our check against measurements. Against 4 measured apparent activation energies, of silanes with silica's OH and of water with Al–CH₃, with zero-point terms added, r²SCAN+rVV10 was off by 0.27 eV on average (31% of their mean size), and too low in 2. On the same structures the error was 0.26 eV (30%) in HSE06-D3(BJ), 0.28 eV (33%) in rev-vdW-DF2, 0.48 eV (56%) in RPBE. Of 5 differences over 0.3 eV between those cases, r²SCAN+rVV10 had the right sign in 3, and was off by 0.45 eV (55%) on average. One reference was measured in supercritical CO₂, and one is our slope through two measured rates. No barrier of a metal precursor, or on a nitride, was checked. As a rough test of energies, one molecule's ligand exchanges in r²SCAN+rVV10 released this share of a whole cycle's measured heat, which includes the film's condensation: 72% for Al₂O₃. RPBE has no dispersion term, so can put a state that dispersion binds, as it does a large adsorbed molecule, far too high. The methods' agreement is therefore also counted without it. A value “on a cluster” is a hybrid's on the slab, corrected to the named method on a cluster that is cut from it, and so isn't independent of that hybrid's."], "members": [{"member": "H₂O", "r²SCAN+rVV10": -0.67, "CCSD(T) on a cluster": -0.59, "HSE06-D3(BJ)": -0.67, "rev-vdW-DF2": -0.63, "RPBE": -0.36, "ωB97M-V": -0.59}, {"member": "NH₃", "r²SCAN+rVV10": -0.75, "CCSD(T) on a cluster": -0.62, "HSE06-D3(BJ)": -0.72, "rev-vdW-DF2": -0.64, "RPBE": -0.11, "ωB97M-V": -0.67}], "agreement": {"margin": 0.03, "all methods but CCSD(T) on a cluster and RPBE": {"on_each_member's_sign": {"agree": 2, "disagree": 0}, "on_each_pair's_order": {"agree": 0, "disagree": 0, "too_close_to_tell": 1}}, "all methods": {"on_each_member's_sign": {"agree": 2, "disagree": 0}, "on_each_pair's_order": {"agree": 0, "disagree": 1}}, "HSE06-D3(BJ) against r²SCAN+rVV10": {"on_each_member's_sign": {"agree": 2, "disagree": 0}, "on_each_pair's_order": {"agree": 1, "disagree": 0}, "mean_difference": 0.015, "mean_absolute_difference_as_percent_of_the_mean_size": 2.1, "mean_absolute_difference_in_changes_between_members_as_percent_of_their_mean_size": 37.5}, "rev-vdW-DF2 against r²SCAN+rVV10": {"on_each_member's_sign": {"agree": 2, "disagree": 0}, "on_each_pair's_order": {"agree": 0, "disagree": 0, "too_close_to_tell": 1}, "mean_difference": 0.075, "mean_absolute_difference_as_percent_of_the_mean_size": 10.6, "mean_absolute_difference_in_changes_between_members_as_percent_of_their_mean_size": 87.5}, "ωB97M-V against r²SCAN+rVV10": {"on_each_member's_sign": {"agree": 2, "disagree": 0}, "on_each_pair's_order": {"agree": 1, "disagree": 0}, "mean_difference": 0.08, "mean_absolute_difference_as_percent_of_the_mean_size": 11.3, "mean_absolute_difference_in_changes_between_members_as_percent_of_their_mean_size": 0.0}, "CCSD(T) on a cluster against r²SCAN+rVV10": {"on_each_member's_sign": {"agree": 2, "disagree": 0}, "on_each_pair's_order": {"agree": 0, "disagree": 0, "too_close_to_tell": 1}, "mean_difference": 0.105, "mean_absolute_difference_as_percent_of_the_mean_size": 14.8, "mean_absolute_difference_in_changes_between_members_as_percent_of_their_mean_size": 62.5}, "RPBE against r²SCAN+rVV10": {"on_each_member's_sign": {"agree": 2, "disagree": 0}, "on_each_pair's_order": {"agree": 0, "disagree": 1}, "mean_difference": 0.475, "mean_absolute_difference_as_percent_of_the_mean_size": 66.9, "mean_absolute_difference_in_changes_between_members_as_percent_of_their_mean_size": 412.5}}}, {"quantity": "the reaction energy, in eV", "methods_and_checks": ["Plane-wave PAW DFT on slabs in the DFT code, with no zero-point terms. A learned potential proposed the structures, r²SCAN+rVV10 converged them, and any other method is a single point on those. This sort of step missed our check against measurements. Against 4 measured apparent activation energies, of silanes with silica's OH and of water with Al–CH₃, with zero-point terms added, r²SCAN+rVV10 was off by 0.27 eV on average (31% of their mean size), and too low in 2. On the same structures the error was 0.26 eV (30%) in HSE06-D3(BJ), 0.28 eV (33%) in rev-vdW-DF2, 0.48 eV (56%) in RPBE. Of 5 differences over 0.3 eV between those cases, r²SCAN+rVV10 had the right sign in 3, and was off by 0.45 eV (55%) on average. One reference was measured in supercritical CO₂, and one is our slope through two measured rates. No barrier of a metal precursor, or on a nitride, was checked. As a rough test of energies, one molecule's ligand exchanges in r²SCAN+rVV10 released this share of a whole cycle's measured heat, which includes the film's condensation: 72% for Al₂O₃. RPBE has no dispersion term, so can put a state that dispersion binds, as it does a large adsorbed molecule, far too high. The methods' agreement is therefore also counted without it. A value “on a cluster” is a hybrid's on the slab, corrected to the named method on a cluster that is cut from it, and so isn't independent of that hybrid's."], "members": [{"member": "H₂O", "r²SCAN+rVV10": -0.41, "CCSD(T) on a cluster": -0.41, "HSE06-D3(BJ)": -0.33, "rev-vdW-DF2": -0.36, "RPBE": -0.21, "ωB97M-V": -0.39}, {"member": "NH₃", "r²SCAN+rVV10": 0.04, "HSE06-D3(BJ)": 0.06, "rev-vdW-DF2": 0.03, "RPBE": 0.17, "ωB97M-V": 0.05}], "agreement": {"margin": 0.03, "all methods but CCSD(T) on a cluster and RPBE": {"on_each_member's_sign": {"agree": 1, "disagree": 0, "too_close_to_tell": 1}, "on_each_pair's_order": {"agree": 1, "disagree": 0}}, "all methods": {"on_each_member's_sign": {"agree": 1, "disagree": 0, "too_close_to_tell": 1}, "on_each_pair's_order": {"agree": 1, "disagree": 0}}, "HSE06-D3(BJ) against r²SCAN+rVV10": {"on_each_member's_sign": {"agree": 2, "disagree": 0}, "on_each_pair's_order": {"agree": 1, "disagree": 0}, "mean_difference": 0.05, "mean_absolute_difference_as_percent_of_the_mean_size": 22.2, "mean_absolute_difference_in_changes_between_members_as_percent_of_their_mean_size": 13.3}, "rev-vdW-DF2 against r²SCAN+rVV10": {"on_each_member's_sign": {"agree": 1, "disagree": 0, "too_close_to_tell": 1}, "on_each_pair's_order": {"agree": 1, "disagree": 0}, "mean_difference": 0.02, "mean_absolute_difference_as_percent_of_the_mean_size": 13.3, "mean_absolute_difference_in_changes_between_members_as_percent_of_their_mean_size": 13.3}, "ωB97M-V against r²SCAN+rVV10": {"on_each_member's_sign": {"agree": 2, "disagree": 0}, "on_each_pair's_order": {"agree": 1, "disagree": 0}, "mean_difference": 0.015, "mean_absolute_difference_as_percent_of_the_mean_size": 6.7, "mean_absolute_difference_in_changes_between_members_as_percent_of_their_mean_size": 2.2}, "RPBE against r²SCAN+rVV10": {"on_each_member's_sign": {"agree": 2, "disagree": 0}, "on_each_pair's_order": {"agree": 1, "disagree": 0}, "mean_difference": 0.165, "mean_absolute_difference_as_percent_of_the_mean_size": 73.3, "mean_absolute_difference_in_changes_between_members_as_percent_of_their_mean_size": 15.6}}}]}